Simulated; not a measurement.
{"formula": "Fe2As", "space_group": "P4/nmm", "property": "relaxed structure and ground state", "method": {"name": "RPBE", "program": "dft", "in_general": "The crystal is relaxed with density functional theory in a plane-wave PAW code, using RPBE, a GGA functional, with spin. DFT starts from a learned potential's guess (PET-MAD or PET-OMat) where that lies near the starting structure, and from the starting structure too where the guess goes far. A few collinear magnetic orders are tried wherever a moment survives, and the relaxation keeps the starting symmetry unless such an order lowers it. All this is at 0 K, for perfectly ordered crystals, without zero-point energy, spin–orbit coupling, a Hubbard U or long-range dispersion forces."}, "structure": {"origin_choice": 2, "cell": {"a": 3.787, "c": 5.752}, "sites": [["Fe", "2a", 0.75, 0.25, 0], ["Fe", "2c", 0.25, 0.25, 0.3062], ["As", "2c", 0.25, 0.25, 0.7297]], "relaxed_in": "RPBE", "starting_structure": "a measured one from the Crystallography Open Database", "before_relaxation": {"space_group": "P4/nmm", "origin_choice": 2, "cell": {"a": 3.627, "c": 5.973}, "sites": [["Fe", "2a", 0.75, 0.25, 0], ["Fe", "2c", 0.25, 0.25, 0.33], ["As", "2c", 0.25, 0.25, 0.735]]}}, "values": {"volume_Å3_per_atom": 13.75, "density_g_per_cm3": 7.51, "formation_energy_eV_per_atom": -0.015, "band_gap_eV": 0.0, "magnetic_order": "antiferromagnetic", "net_spin_moment_μB_per_formula_unit": 0.0, "largest_atomic_spin_moment_μB": 2.59}, "measured": ["Measured at an unlisted temperature: a = 3.627 Å and c = 5.973 Å (Arkiv foer Kemi, Mineralogi och Geologi, B 12, 1, 1935; COD 1011298). Cells that old were often given in kX units, and so may be 0.2% too short. The relaxed volume is 5.0% larger. In the measured cell, the relaxed fractional coordinates put every atom within 0.15 Å of its measured place. One Fe atom's 4 nearest Fe in the measured crystal lie at a mean of 2.68 Å, and in the relaxed one the same atoms lie at a mean of 2.59 Å. Either the calculation or the measurement may be at fault, since published coordinates are often much less sure than the cell."], "notes_on_the_results": {"notes": ["Relaxed Fe₂As: space group P4/nmm, 6 atoms in the primitive cell, 13.75 Å³ per atom, 7.51 g/cm³", "Neighbours: Fe1 has 4 As at 2.45 Å and 8 Fe (4 at 2.59 and 4 at 2.68 Å) [FeAs₄ tetrahedron, angles 101 to 114°]. Fe2 has 5 As (1 at 2.44 and 4 at 2.69 Å) and 4 Fe at 2.59 Å [1 more As at 3.32 Å]. As has 9 Fe (1 at 2.44, 4 at 2.45 and 4 at 2.69 Å).", "DFT ends in this structure both from the starting structure and from a learned potential's guess.", "Formation energy: −0.015 eV per atom, from ferromagnetic bcc Fe (space group Im-3m) and grey As (space group R-3m).", "Magnetism: antiferromagnetic, with no net moment. Spins are parallel out to 2.68 Å, and opposed in all of the Fe2–Fe2 pairs at 3.48 Å and in none of the Fe1–Fe1 pairs at 3.79 Å. The spins form (001) layers 1.8 to 2.2 Å apart, three up and three down. The moments within atomic spheres, whose radii are about 0.4 of each atom's shortest bond and so grow with it, are Fe1 ±1.80, Fe2 ±2.59 μB.", "This is the lowest state found from 27 collinear starts. On one structure close to the final one, rougher runs with fewer k-points give the states these energies in meV per Fe, by the share of pairs that are opposed: this order (none of Fe1–Fe2 at 2.59 Å and all of Fe2–Fe2 at 3.48 Å), −24; parallel with other moments on Fe, −1.3; parallel, 0. With each relaxed and with the full k-points, this state lies 10.7 meV per Fe below parallel spins. The list leaves out further states, from +43 up.", "Band gap (RPBE): none, so it is a metal. The density of states at the Fermi level, averaged over about 0.1 eV, is 0.71 per eV per atom."]}, "run_times": {"this_calculation": ["RPBE single point, 31 runs: from 5 s (6 atoms, 384 k-points, spin-polarised, light settings) to 57 s (12 atoms, 588 k-points, spin-polarised) on 4 vCPUs, summing to 8.4 min.", "RPBE relaxation, 4 runs (6 atoms, spin-polarised): from 17 s (490 k-points, 9 steps) to 22 s (384 k-points, 7 steps) on 4 vCPUs (Intel Xeon), summing to 78 s.", "RPBE relaxation, 2 runs (12 atoms, spin-polarised): 10 s (256 k-points, 7 steps) and 27 s (250 k-points, 14 steps) on 16 vCPUs.", "RPBE single point, 7 runs (spin-polarised, light settings): from 9 s (6 atoms, 384 k-points) to 3.6 min (12 atoms, 192 k-points) on 4 vCPUs, summing to 6.4 min.", "RPBE single point (12 atoms, 250 k-points, spin-polarised, light settings): 53 s on 16 vCPUs (AMD EPYC).", "RPBE single point, with its SCF unconverged (12 atoms, 250 k-points, spin-polarised, light settings): 98 s on 4 vCPUs (AMD EPYC).", "RPBE single point with band energies (12 atoms, 588 k-points, bands at 126 k-points, spin-polarised): 14 s on 16 vCPUs (AMD EPYC).", "Together these used 99 vCPU-minutes."]}}